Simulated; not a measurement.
{"formula": "Zr4PtGa", "space_group": "P4/mcc", "property": "electric field gradients and quadrupole couplings", "method": {"name": "r²SCAN", "program": "our DFT code", "known_error": "In our tests on 74 crystals, none a known magnet or with a U, 83 quadrupole couplings lay typically 10% from the measured ones, but small ones can be far off, and in four salts with nearly degenerate d orbitals Fe's Mössbauer splittings were mostly 1.6 to 3 times too large."}, "notes": ["The gradients are for atoms at rest. Vzz is the tensor's principal value of largest size. A coupling is the size of eQVzz/h, for the isotope's tabulated quadrupole moment Q (Stone, IAEA, INDC(NDS)-0833, 2021). The gradients are calculated with harder PAW data than usual, which can change the gradients at elements other than Pt by about a tenth.", "Spin–orbit coupling is left out, which can move the gradients at and beside Pt. In our tests it moved some heavy elements' by next to nothing, and Bi's in Bi₂Se₃ by over half.", "The gradient at Pt is what is left of large parts that cancel. In our repeats of gradients over 0.3 × 10²¹ V/m² that passed our other checks, our DFT code's and VASP's sizes differed by over a quarter at 3 of 36 sites of Pd and 12 of 55 of Pt.", "The gradients are those of the magnetic state, whose order, uneven filling of the orbitals or slight distortion can give a site a gradient or an asymmetry that the structure's symmetry forbids. Where it makes a site's atoms differ, the largest is given. An NQR line leaves out the hyperfine field of that order, which would split it."], "caution": "Some of these results are doubtful; see the notes after them.", "values": {"sites": {"Zr": {"Vzz_1e21_V_per_m2": 6.86, "asymmetry": 0.54, "isotope": "91Zr", "quadrupole_coupling_size_MHz": 29.2, "highest_NQR_line_MHz": 8.34}, "Ga": {"Vzz_1e21_V_per_m2": 6.88, "asymmetry": 0.0, "isotope": "69Ga", "quadrupole_coupling_size_MHz": 28.5, "highest_NQR_line_MHz": 14.2}}}, "structure": {"cell": {"a": 6.7, "c": 5.458}, "sites": [["Zr", "8m", 0.1567, 0.3404, 0], ["Pt", "2a", 0, 0, 0.25], ["Ga", "2c", 0.5, 0.5, 0.25]], "relaxed_in": "r²SCAN", "starting_structure": "a guess, made by putting other elements into a known structure and scaling its cell"}, "ground_state": {"method": "r²SCAN", "program": "our DFT code", "energy_above_hull_meV_per_atom": 16, "magnetic_order": "ferromagnetic", "kind_of_order_is_decided_in_this_method": false}, "notes_on_the_results": {"notes": ["By Löwdin's projections, Pt's d orbitals hold 8.87 electrons, and dxy + dx²−y² − (dxz + dyz)/2 − dz² is +0.08, with z along the axis of Vzz. These counts move charge from anions to cations, so they compare only between sites with like neighbours, and to about 0.03 electron. A positive imbalance makes Vzz more positive, but uneven p orbitals, which aren't counted, often outweigh it.", "At Zr and Ga, a coarser mesh of k-points may change the gradient by up to a quarter, or by 0.04 × 10²¹ V/m² where it is small.", "The remaining notes are on the crystal's structure and ground state.", "The magnetic order is undecided, since the lowest states are too close to rank with confidence. DFT often gives a metal weak moments that the real one lacks, so this one's may not be real.", "The moments vanish in a run with spin–orbit coupling, so the magnetic order that is given may exist only without it."]}, "run_times": {"this_property": ["Our DFT code, r²SCAN single point with electric field gradients, 2 runs (12 atoms, spin-polarised, 800 eV cutoff): 89 s (360 k-points) and 3.0 min (768 k-points) on 16 vCPUs (Intel Xeon).", "Our DFT code, r²SCAN single point (12 atoms, 360 k-points, spin-polarised): 20 s on 16 vCPUs (AMD EPYC).", "Together these used 77 vCPU-minutes."]}}